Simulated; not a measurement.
{"formula": "Tl2PaPuS4", "space_group": "P2/m", "property": "relaxed structure and formation energy", "method": {"name": "r²SCAN+rVV10", "program": "dft", "known_error": "On compounds of Pa to Cm in our tests, with or without rVV10, it missed over 50 measured formation enthalpies by 0.07 to 0.08 eV per atom and 147 volumes by 2.2% on average."}, "notes": ["A learned potential took the relaxation's first steps, and DFT finished it. No distortion of lower symmetry was looked for, except any that an order of spins or orbitals brings, so the crystal may be unstable against one.", "The values with spin–orbit coupling rest on a further run, with no atom moved and the spins started along c. All the others leave it out. With Pa to Cm we haven't tested the coupling's effect on the formation energy against measurement, and it can differ much between functionals and between programs.", "The hull is built from a list of measured and predicted phases of these elements, in the same method. Most of those were relaxed by a learned potential and then loosely by DFT, which in a few left the potential's cell as it was.", "In our tests the cohesive energies of Th to Cm missed by up to 1 eV per atom.", "Without spin–orbit coupling, which lowers free atoms of Tl, Pb, Bi and Po, the cohesive energy is too high.", "The density takes Pu's mass number as 244.", "The states at the Fermi level are averaged over about 0.1 eV.", "A label such as Tl1 counts that element's sites, in the structure's order.", "Our list of phases has no other structure of this formula, so none was compared.", "Few compounds of Pa have been made, so a missing competing phase is likelier than usual.", "A partly filled 5f shell has several states in r²SCAN, and a calculation can end in one that is up to 0.1 eV per atom above the lowest, with another gap and another ranking of the magnetic orders.", "The moments on protactinium and plutonium are the spins alone, without the orbital moment, which opposes the spin and is usually as large or larger. The real moments on protactinium and plutonium, and their order, may be quite different, or they may vanish. With five 5f electrons plutonium's real moment is about 1 μB at most, and with six it is zero, so a larger spin here doesn't mean a larger real moment.", "Protactinium and plutonium have no stable isotopes, so this crystal is radioactive.", "r²SCAN+rVV10 can give a metal moments that are too large, or that the real one lacks, and can choose the wrong order."], "caution": "Some of these results are doubtful; see the notes after them.", "values": {"formation_energy_eV_per_atom": -1.417, "energy_above_hull_meV_per_atom": 92, "cohesive_energy_eV_per_atom": 4.86, "band_gap_eV": 0.0, "states_at_fermi_level_per_eV_per_atom": 0.3, "unenhanced_sommerfeld_coefficient_mJ_per_K2_per_mol_of_atoms": 0.71, "density_g_per_cm3": 7.9, "volume_Å3_per_atom": 26.59, "magnetic_order": "antiferromagnetic", "kind_of_order_is_decided_in_this_method": false, "net_moment_μB_per_formula_unit": 0.0, "formation_energy_with_spin_orbit_eV_per_atom": -1.371, "band_gap_with_spin_orbit_eV": 0.0, "states_at_fermi_level_with_spin_orbit_per_eV_per_atom": 0.42, "dimensions_of_bonding": 3, "is_polar": false, "nearest_neighbours_Å": {"Pa–S": 2.73, "Pu–S": 2.82, "Tl–S": 3.2}, "neighbours": {"Tl1": "6 S (2 at 3.20 and 4 at 3.21 Å) [TlS₆ octahedron, angles 76 to 104°]", "Tl2": "6 S (4 at 3.26 and 2 at 3.28 Å) [TlS₆ octahedron, angles 76 to 104°]", "Pa": "6 S (2 at 2.73 and 4 at 2.76 Å) [PaS₆ octahedron, angles 86 to 94°]", "Pu": "6 S (4 at 2.82 and 2 at 2.83 Å) [PuS₆ octahedron, angles 85 to 95°]", "S1": "2 Pa at 2.76 Å, 1 Pu at 2.83 Å and 3 Tl (1 at 3.20 and 2 at 3.26 Å)", "S2": "1 Pa at 2.73 Å, 2 Pu at 2.82 Å and 3 Tl (2 at 3.21 and 1 at 3.28 Å)"}, "lowest_mixture_of_other_formulas": [{"formula": "PaPu2S5", "space_group": "Pnma", "share_of_atoms": 0.5, "formation_energy_eV_per_atom": -2.109, "structure_is_by_analogy": true}, {"formula": "Tl4PaS4", "space_group": "C2/m", "share_of_atoms": 0.281, "formation_energy_eV_per_atom": -0.97, "structure_is_by_analogy": true}, {"formula": "Tl", "share_of_atoms": 0.125}, {"formula": "PaS2", "space_group": "P-62m", "share_of_atoms": 0.094, "formation_energy_eV_per_atom": -1.935, "structure_is_by_analogy": true}], "energy_above_that_mixture_meV_per_atom": 92}, "structure": {"cell": {"a": 7.014, "b": 4.031, "c": 7.873, "beta": 107.11}, "sites": [["Tl", "1a", 0, 0, 0], ["Tl", "1e", 0.5, 0.5, 0], ["Pa", "1f", 0, 0.5, 0.5], ["Pu", "1g", 0.5, 0, 0.5], ["S", "2m", 0.2266, 0, 0.7015], ["S", "2n", 0.2564, 0.5, 0.2973]], "relaxed_in": "r²SCAN+rVV10", "before_relaxation": {"source": "a calculated one from the Alexandria database", "space_group": "P2/m", "cell": {"a": 7.067, "b": 4.064, "c": 7.913, "beta": 107.13}, "sites": [["Tl", "1a", 0, 0, 0], ["Tl", "1e", 0.5, 0.5, 0], ["Pa", "1f", 0, 0.5, 0.5], ["Pu", "1g", 0.5, 0, 0.5], ["S", "2m", 0.2246, 0, 0.6945], ["S", "2n", 0.2591, 0.5, 0.3065]]}}, "notes_on_the_results": {"notes": ["Through its 6 S, Tl1 shares edges with 6 Tl, 4 Pa and 2 Pu, and corners with 6 Pu. Through its 6 S, Tl2 shares edges with 6 Tl, 2 Pa and 4 Pu, and corners with 6 Pa. Through its 6 S, Pa shares edges with 6 Tl, 2 Pa and 4 Pu, and corners with 6 Tl. Through its 6 S, Pu shares edges with 6 Tl, 4 Pa and 2 Pu, and corners with 6 Tl.", "The formation energy is relative to hcp Tl, tetragonal Pa, distorted δ-Pu (not its usual form, antiferromagnetic in r²SCAN+rVV10, unlike the real metal) and orthorhombic S₈.", "The magnetic order is undecided, since the lowest states are too close to rank with confidence.", "It has no gap, as the valence and conduction bands overlap, by at least 0.34 eV. r²SCAN puts the filled 5f levels of protactinium and plutonium too high and the empty ones too low, which can close a gap.", "With spin–orbit coupling it has no gap, as the valence and conduction bands overlap by at least 0.27 eV. Without it there is none, as they overlap by at least 0.34 eV. The two overlaps come from different k-points, so a change in them needn't all be the coupling's."]}, "run_times": {"relaxation_and_ground_state": ["The learned potential PET-OMat, first guess at the structure, which DFT may not use (8 atoms): 11 s on 4 vCPUs (Intel Xeon).", "r²SCAN+rVV10 single point (8 atoms, 48 k-points, spin-polarised): 1.7 min on 4 vCPUs (Intel Xeon).", "r²SCAN+rVV10 single point, 17 runs (spin-polarised, light settings): from 28 s (8 atoms, 168 k-points) to 3.9 min (16 atoms, 84 k-points) on 16 vCPUs, summing to 26 min.", "r²SCAN+rVV10 relaxation, 4 runs (spin-polarised): from 1.7 min (8 atoms, 432 k-points, 4 steps) to 11 min (16 atoms, 216 k-points, 4 steps) on 16 vCPUs, summing to 23 min.", "r²SCAN+rVV10 single point with band energies, 2 runs (16 atoms, 216 k-points, spin-polarised): 3.3 min (bands at 16 k-points) and 5.4 min (bands at 154 k-points) on 16 vCPUs (Intel Xeon).", "r²SCAN+rVV10 single point with density of states (16 atoms, 56 k-points, 448-point k-mesh for the density of states, spin-polarised): 96 s on 16 vCPUs (AMD EPYC).", "r²SCAN+rVV10+SOC single point with density of states (16 atoms, 56 k-points, 448-point k-mesh for the density of states): 12 min on 16 vCPUs (AMD EPYC).", "r²SCAN+rVV10+SOC single point with band energies (16 atoms, 56 k-points, bands at 13 k-points): 21 min on 16 vCPUs (Intel Xeon).", "Together these used 25 vCPU-hours."]}}